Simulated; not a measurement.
{"formula": "Y6RhO12", "space_group": "R-3", "property": "phonon spectrum", "method": {"name": "harmonic phonons by finite displacements in r²SCAN", "program": "The DFT code for the forces and phonopy 4.13 for the interpolation, with our own scripts for the force constants and sums", "known_error": "In our tests of r²SCAN on magnetic insulators, mostly with a U, the highest optical frequency at Γ, without any longitudinal shift, was typically 1% from the measured one and at worst 35% (17 crystals), and the entropy, which lacks the spins' part, up to 22% too low (4)."}, "notes": ["The force constants are from frozen waves at 8 distinct wavevectors, on a superlattice that is at least 12 Å across.", "Its magnetic state has less symmetry than its space group, as has any distortion that comes with it, which can split modes, and where it makes two kinds of one named point, the softer is listed.", "The LO–TO splitting is from Born charges and ε∞ found by perturbation theory with PBEsol+U, on the crystal as relaxed in PBEsol+U, with a U of 3.5 eV on Rh, so the longitudinal modes and the highest frequency are less sure than the rest.", "The sums over the modes are given whether or not the crystal survives to each temperature, and leave out anharmonicity, thermal expansion and the spins' part.", "An instability between the calculated wavevectors could be missed, as could a weak one to a uniform strain.", "The Debye temperature is that of a Debye spectrum with the same mean frequency, and can lie far from the usual one, which rests on the sound waves.", "The dispersion's lines are in the reciprocal axes of the conventional cell, and run from Γ up to the wave that doubles the primitive cell. A point with * is interpolated, which is least sure for the lowest branches, and can make a real mode imaginary. At ζ = 0 the longitudinal modes have their shift for that direction. The moments make some equivalent directions unlike. Each line is only one of those, and its indices don't say which.", "Wavevectors q are in the reciprocal axes of the conventional cell. After ≡ comes the shortest equivalent one.", "The remaining notes are on the crystal's structure and ground state.", "r²SCAN can choose the wrong magnetic order, or give one to a crystal that really has none."], "caution": "The crystal's structure or ground state is in some doubt; see the notes after the results.", "structure": {"cell": {"a": 9.731, "c": 9.332}, "sites": [["Y", "18f", 0.0438, 0.2559, 0.6445], ["Rh", "3a", 0, 0, 0], ["O", "18f", 0.0331, 0.2243, 0.4013], ["O", "18f", 0.0426, 0.1868, 0.8892]], "relaxed_in": "r²SCAN", "starting_structure": "a calculated one from the Alexandria database"}, "values": {"has_imaginary_modes": false, "highest_frequency_cm-1": 660, "optical_frequencies_at_gamma_cm-1": [111, 111, 128, 139, 140, 142, 142, 147, 167, 167, 170, 187, 203, 210, 210, 218, 218, 245, 253, 270, 270, 278, 281, 281, 329, 329, 337, 342, 342, 342, 375, 380, 380, 384, 385, 385, 403, 410, 410, 426, 426, 462, 487, 512, 513, 523, 523, 536, 566, 573, 573, 627, 627, 650], "frequencies_at_zone_boundary_cm-1": {"q = (0, 1/2, 1)": [70, 95, 107, 115, 117, 124, 130, 135, 142, 155, 156, 161, 166, 168, 182, 184, 201, 201, 215, 223, 233, 246, 257, 270, 274, 298, 310, 325, 327, 328, 330, 336, 345, 368, 377, 382, 392, 395, 399, 405, 409, 439, 446, 452, 471, 481, 503, 505, 516, 554, 561, 584, 606, 614, 618, 642, 659], "q = (1/2, 0, 1/2)": [84, 87, 90, 93, 113, 122, 124, 139, 147, 150, 154, 155, 167, 168, 178, 191, 200, 211, 218, 234, 239, 253, 267, 272, 274, 283, 307, 325, 326, 329, 330, 345, 346, 374, 375, 379, 381, 399, 408, 410, 426, 430, 435, 458, 479, 489, 493, 521, 526, 534, 545, 584, 587, 612, 614, 646, 650], "q = (0, 0, 3/2) ≡ (0, 1, 1/2)": [98, 98, 109, 124, 124, 132, 135, 135, 139, 150, 150, 162, 164, 164, 175, 175, 191, 192, 203, 217, 236, 259, 264, 264, 275, 276, 314, 314, 316, 337, 340, 340, 341, 375, 375, 384, 386, 390, 390, 424, 424, 434, 442, 443, 476, 476, 479, 516, 516, 547, 557, 595, 624, 624, 636, 643, 644]}, "dispersion_cm-1": {"(ζ, 0, 0)": {"ζ = 0": [0, 0, 0, 111, 111, 128, 139, 142, 142, 147, 147, 167, 170, 187, 187, 203, 210, 210, 218, 228, 245, 253, 270, 272, 278, 281, 281, 329, 329, 337, 342, 342, 356, 375, 380, 384, 385, 385, 403, 403, 410, 410, 426, 462, 480, 487, 512, 513, 523, 536, 550, 566, 573, 590, 627, 627, 650], "ζ = 3/4*": [88, 91, 103, 109, 117, 120, 125, 134, 145, 151, 157, 163, 168, 170, 186, 190, 197, 205, 213, 215, 225, 255, 256, 267, 285, 301, 308, 322, 325, 329, 335, 335, 345, 371, 373, 380, 386, 397, 399, 408, 420, 437, 444, 447, 466, 483, 492, 512, 516, 551, 565, 580, 605, 617, 629, 639, 654], "ζ = 3/2": [70, 95, 107, 115, 117, 124, 130, 135, 142, 155, 156, 161, 166, 168, 182, 184, 201, 201, 215, 223, 233, 246, 257, 270, 274, 298, 310, 325, 327, 328, 330, 336, 345, 368, 377, 382, 392, 395, 399, 405, 409, 439, 446, 452, 471, 481, 503, 505, 516, 554, 561, 584, 606, 614, 618, 642, 659]}, "(ζ, ζ, 0)": {"ζ = 0": [0, 0, 0, 111, 111, 128, 139, 142, 142, 147, 147, 167, 170, 187, 187, 203, 210, 210, 218, 228, 245, 253, 270, 272, 278, 281, 281, 329, 329, 337, 342, 342, 356, 375, 380, 384, 385, 385, 403, 403, 410, 410, 426, 462, 480, 487, 512, 513, 523, 536, 550, 566, 573, 590, 627, 627, 650], "ζ = 1/3*": [63, 80, 106, 111, 116, 125, 131, 140, 140, 147, 151, 160, 165, 174, 180, 192, 203, 208, 211, 226, 238, 249, 261, 268, 278, 293, 304, 315, 329, 330, 333, 343, 346, 370, 376, 379, 388, 398, 399, 404, 413, 427, 448, 452, 480, 484, 494, 505, 525, 539, 562, 584, 598, 609, 624, 634, 657], "ζ = 1/2": [70, 95, 107, 115, 117, 124, 130, 135, 142, 155, 156, 161, 166, 168, 182, 184, 201, 201, 215, 223, 233, 246, 257, 270, 274, 298, 310, 325, 327, 328, 330, 336, 345, 368, 377, 382, 392, 395, 399, 405, 409, 439, 446, 452, 471, 481, 503, 505, 516, 554, 561, 584, 606, 614, 618, 642, 659]}, "(0, 0, ζ)": {"ζ = 0": [0, 0, 0, 111, 111, 128, 139, 140, 142, 142, 147, 167, 167, 170, 191, 203, 210, 210, 218, 218, 245, 253, 270, 271, 281, 281, 291, 329, 329, 342, 342, 342, 373, 380, 380, 384, 385, 385, 400, 410, 410, 426, 426, 442, 462, 508, 512, 513, 523, 523, 536, 573, 573, 577, 627, 627, 650], "ζ = 3/4*": [86, 86, 101, 109, 110, 120, 122, 122, 150, 150, 163, 165, 166, 175, 182, 198, 198, 199, 219, 219, 231, 258, 258, 258, 298, 299, 311, 319, 319, 334, 334, 338, 362, 372, 372, 377, 396, 396, 410, 410, 415, 424, 447, 452, 452, 490, 490, 522, 522, 546, 560, 577, 602, 602, 641, 642, 645], "ζ = 3/2": [98, 98, 109, 124, 124, 132, 135, 135, 139, 150, 150, 162, 164, 164, 175, 175, 191, 192, 203, 217, 236, 259, 264, 264, 275, 276, 314, 314, 316, 337, 340, 340, 341, 375, 375, 384, 386, 390, 390, 424, 424, 434, 442, 443, 476, 476, 479, 516, 516, 547, 557, 595, 624, 624, 636, 643, 644]}}, "density_of_states": {"bin_width_cm-1": 40, "percent_of_modes": [0, 2, 7, 11, 9, 8, 7, 5, 9, 10, 6, 5, 6, 4, 4, 5, 3]}, "mean_frequency_cm-1": 328, "mean_frequency_by_element_cm-1": {"Y": 186, "Rh": 257, "O": 404}, "debye_temperature_of_the_mean_frequency_K": 628, "widest_gap_cm-1": 0, "zero_point_energy_meV_per_atom": 60.9, "vibrational_free_energy_meV_per_atom": {"50 K": 61, "100 K": 59, "200 K": 50, "298 K": 33, "600 K": -56, "1000 K": -230}, "vibrational_entropy_J_per_K_mol_atoms": {"50 K": 1.0, "100 K": 4.6, "200 K": 12.9, "298 K": 20.1, "600 K": 35.4, "1000 K": 47.7}, "isochoric_heat_capacity_J_per_K_mol_atoms": {"50 K": 2.7, "100 K": 8.1, "200 K": 16.0, "298 K": 19.9, "600 K": 23.4, "1000 K": 24.4}, "isochoric_specific_heat_at_298_K_J_per_g_K": 0.456, "mean_on_site_force_constant_N_per_m": {"Y": 225, "Rh": 542, "O": 173}, "rms_displacement_along_one_axis_at_298_K_Å": {"Y": 0.068, "Rh": 0.056, "O": 0.081}, "rms_displacement_along_one_axis_at_0_K_Å": {"Y": 0.035, "Rh": 0.03, "O": 0.056}, "rms_displacement_by_axis_at_298_K_Å": {"Y": {"c": 0.067, "perpendicular to c": 0.068}, "Rh": {"c": 0.056, "perpendicular to c": 0.056}, "O": {"c": 0.078, "perpendicular to c": 0.082}}}, "ground_state": {"method": "r²SCAN", "program": "dft", "energy_above_hull_meV_per_atom": 30, "magnetic_order": "antiferromagnetic"}, "notes_on_the_results": {"notes": ["The optical frequencies at Γ are without the shift of the longitudinal modes, which takes none above the highest.", "The zone's boundary is listed only where a wave doubles the cell. The softest mode there has 76% of its kinetic energy on Y and 24% on O. Y moves furthest.", "The spectrum has no gap wider than 6 cm⁻¹.", "The forces are those of its calculated antiferromagnetic order at 0 K.", "The remaining notes are on the crystal's structure and ground state.", "Without a U, the gap in r²SCAN of a compound with moments on an open d shell can be several times too narrow.", "The ground state leaves out spin–orbit coupling, which is strong on Rh, and can change or remove the moments, and with them the order and any gap."]}, "run_times": {"this_property": ["r²SCAN single point, 271 runs (spin-polarised): from 1.8 min (38 atoms, 144 k-points) to 9.9 min (76 atoms, 72 k-points) on 16 vCPUs, summing to 17 h.", "PBEsol+U single point, 8 runs (38 atoms, spin-polarised): from 15 s (24 k-points) to 41 s (96 k-points) on 16 vCPUs, summing to 3.0 min.", "PBEsol+U search for the lowest filling of the orbitals (38 atoms, 9 k-points, spin-polarised, light settings): 17 s on 4 vCPUs (AMD EPYC).", "PBEsol+U relaxation (38 atoms, 40 k-points, spin-polarised, 5 steps): 43 s on 16 vCPUs (AMD EPYC).", "PBEsol+U single point with band energies, 3 runs (38 atoms, 100 k-points, spin-polarised): from 42 s (bands at 30 k-points) to 1.9 min (bands at 171 k-points) on 16 vCPUs (AMD EPYC), summing to 4.2 min.", "PBEsol+U DFPT permittivity and Born charges with their ground state (38 atoms, 100 k-points, further k-points of its own for the field's response, spin-polarised): 8.3 min on 16 vCPUs (AMD EPYC).", "phonopy, phonon spectrum and thermal properties from given force constants (19 atoms): 11 s on 4 vCPUs (AMD EPYC).", "phonopy, phonon density of states from given force constants (19 atoms): 5 s on 4 vCPUs (AMD EPYC).", "phonopy, phonon dispersion from given force constants (19 atoms): 2 s on 4 vCPUs (AMD EPYC).", "Together these used 277 vCPU-hours."]}}